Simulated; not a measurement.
{"formula": "C15H17Br2FeN2O3", "space_group": "P-1", "property": "Bader charges", "method": {"name": "r²SCAN+rVV10, with Bader's analysis of the density", "program": "our DFT code", "known_error": "In our tests on over 100 crystals, our DFT code's and VASP's mean charges of an element differed by 0.01 e in the median, and by about 0.3 e at most, in perchlorates, where our DFT code's match a calculation with all the electrons."}, "notes": ["Sites are numbered by element in the order of the structure's list, and are given only where an element's atoms differ by 0.05 e or more.", "A Bader charge is not an oxidation state: in a salt it's usually smaller, and in an alloy it also counts how the atoms share the space.", "Our own script averages the atoms' charges, and gives any maximum of the density on a bond between two like atoms of a non-metal or metalloid to those atoms.", "The remaining notes are on the crystal's structure and ground state.", "Without a U, the gap in r²SCAN+rVV10 of a compound with moments on an open d shell can be several times too narrow.", "r²SCAN+rVV10 can choose the wrong magnetic order, or give one to a crystal that really has none."], "values": {"mean_charges_e": {"N": -1.25, "H": 0.07, "Fe": 1.83, "C": 0.22, "O": -1.2, "Br": -0.11}, "charges_of_unlike_sites_e": {"N1": -1.14, "N2": -1.36, "H1": 0.03, "H2": 0.1, "H3": 0.08, "H4": 0.45, "H5": 0.08, "H6": 0.04, "H7": 0.01, "H8": 0.04, "H9": 0.07, "H10": 0.09, "H11": 0.01, "H12": 0.03, "H13": -0.02, "H14": 0.07, "H15": 0.0, "H16": 0.08, "H17": 0.0, "C1": 0.54, "C2": 0.35, "C3": -0.01, "C4": 0.01, "C5": -0.03, "C6": 0.54, "C7": 0.35, "C8": -0.11, "C9": -0.04, "C10": 0.77, "C11": 0.51, "C12": -0.02, "C13": 0.55, "C14": 0.04, "C15": -0.12, "O1": -1.2, "O2": -1.18, "O3": -1.23}, "mean_basin_volumes_Å3": {"N": 11.2, "H": 6.5, "Fe": 7.9, "C": 9.8, "O": 13.7, "Br": 36.7}}, "structure": {"cell": {"a": 8.084, "b": 8.378, "c": 13.525, "alpha": 86.31, "beta": 84.89, "gamma": 63.89}, "sites": [["N", "2i", 0.0482, 0.2222, 0.4099], ["N", "2i", 0.064, 0.4464, 0.2598], ["H", "2i", 0.0081, 1.0008, 0.6057], ["H", "2i", 0.0692, 0.3048, 0.8046], ["H", "2i", 0.0645, 0.0508, 0.7615], ["H", "2i", 0.0842, 0.2003, 0.4821], ["H", "2i", 0.103, 0.6063, 0.0297], ["H", "2i", 0.1848, 0.8139, 0.5453], ["H", "2i", 0.1998, 0.6838, 0.3768], ["H", "2i", 0.2616, 0.0205, 0.3222], ["H", "2i", 0.3238, 0.1663, 0.3815], ["H", "2i", 0.3362, 0.2888, 0.0095], ["H", "2i", 0.3584, 0.464, 0.3458], ["H", "2i", 0.3729, 0.5501, 0.4592], ["H", "2i", 0.3697, 0.9791, 0.5902], ["H", "2i", 0.3875, 0.0771, 0.1542], ["H", "2i", 0.3826, 0.0834, 0.6974], ["H", "2i", 0.4183, 0.6223, 0.9474], ["H", "2i", 0.4368, 0.1558, 0.5784], ["Fe", "2i", 0.0872, 0.4763, 0.5988], ["C", "2i", 0.0345, 0.5605, 0.1822], ["C", "2i", 0.0788, 0.8549, 0.607], ["C", "2i", 0.1296, 0.5098, 0.0907], ["C", "2i", 0.1479, 0.91, 0.7755], ["C", "2i", 0.1691, 0.7905, 0.7034], ["C", "2i", 0.1869, 0.2761, 0.25], ["C", "2i", 0.2144, 0.1594, 0.3424], ["C", "2i", 0.2377, 0.8484, 0.8626], ["C", "2i", 0.2585, 0.3336, 0.08], ["C", "2i", 0.2802, 0.6053, 0.7171], ["C", "2i", 0.2768, 0.5487, 0.4076], ["C", "2i", 0.2872, 0.2151, 0.1604], ["C", "2i", 0.3431, 0.1081, 0.6201], ["C", "2i", 0.3483, 0.6689, 0.8795], ["C", "2i", 0.3687, 0.5512, 0.8068], ["O", "2i", 0.1566, 0.4829, 0.4556], ["O", "2i", 0.1574, 0.2283, 0.6142], ["O", "2i", 0.2978, 0.4919, 0.6503], ["Br", "2i", 0.2213, 0.0121, 0.9586], ["Br", "2i", 0.4725, 0.6938, 0.1724]], "relaxed_in": "r²SCAN+rVV10", "starting_structure": "a measured one from the Crystallography Open Database"}, "ground_state": {"method": "r²SCAN+rVV10", "program": "our DFT code", "energy_above_hull_meV_per_atom": 266, "magnetic_order": "antiferromagnetic"}, "run_times": {"this_property": ["Our DFT code, r²SCAN+rVV10 single point with Bader charges (80 atoms, 60 k-points, spin-polarised): 7.7 min on 16 vCPUs (Intel Xeon)."]}}